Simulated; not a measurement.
{"material": "amorphous SiO₂/largely crystalline HfO₂ with an oxide layer of 50% B and 50% Ca, at 10.9×10¹⁴ cations/cm²", "family": "thinner and thicker dipole layers between amorphous silica and largely crystalline hafnia", "design": {"dopant": "B", "codopant": "Ca", "share": 50, "cations": 12}, "added_cations_1e14_per_cm2": {"B": 5.44, "Ca": 5.44}, "method": "Learned potentials made this structure. NEP89 quenched the two films, and PET-MAD relaxed them, and then, with every mass set to 25 u, melted the middle of the stack at 5000 K, held it at 3200 K for 4.5 ps, cooled it to 1400 K in 9 ps and then to 100 K, and relaxed it. r²SCAN at 500 eV (PAW, Γ point, dipole correction) then relaxed it for up to 12 steps, towards 0.12 eV/Å. Atoms tagged 0 stayed where the potentials put them, and those tagged 2 moved as one body. The undoped stacks' and crystalline oxides' values were calculated beforehand in the DFT code, with the same PAW files. A threshold shift is the vacuum step of a blank, which is the same stack with a layer of HfO₂, less this stack's. The blank's layer has as many cations as this one. What HSE06 adds to the blank is taken from a blank with eight. No cell was tested for whether bonds still join the silica to the hafnia.", "check_against_measurements": "At this dose the method failed its check. With La, Al and Y, mean shifts from the blank were 0.37 V off, where predicting no shift gives 0.29, though the three came out in the measured order. From the stack with no layer, which wasn't the check's zero, they were 0.20 V off. The measured values were interpolated or scaled from other doses, and the other elements and quantities are unchecked at this one. No measured shift was compared for B. No measured shift was compared for Ca.", "limits": "There is no silicon channel, gate metal or fixed charge, and the layer was put at the interface by hand. The potentials have no explicit long-range electrostatics. PET-MAD's energies favour large dipoles more than r²SCAN's do, so it probably exaggerates differences between layers. The slab's free faces can set its gap. The melt's height is fixed by an assumed volume for each oxide, which the added thickness mostly repeats.", "note": "This is one small glass. Its step scatters from glass to glass by 0.6 to 1.2 V, depending on the layer, so only the mean of many is a prediction. A state's shares are as the DFT code divides it among the atoms, and another division would give other shares.", "zero_of_the_shifts": "The blank only adds HfO₂ to HfO₂, which should shift nothing, yet its vacuum step lies 0.41 ± 0.05 V from that of the stack with no layer, for an unknown cause. So the zero of these shifts is unsure by about that much, and those from the blank were mostly more negative than the measured ones.", "threshold_shift_of_all_cells_V": {"mean": -0.853, "standard_error": 0.074, "cells": 128, "mean_from_the_stack_with_no_layer": -0.443}, "r2SCAN": {"vacuum_step_hafnia_less_silica_eV": -0.421, "slab_gap_eV": 4.571, "highest_filled_state_shares": {"Si": 0.0, "O": 0.95, "Hf": 0.04, "Ca": 0.0, "B": 0.0}, "lowest_empty_state_shares": {"Si": 0.12, "O": 0.64, "Hf": 0.11, "Ca": 0.1, "B": 0.02}, "threshold_shift_V": -1.508, "largest_force_left_eV_per_angstrom": 0.119, "dopants": {"B": {"effective_coordination_number": 2.91, "oxygen_bond_angstrom": 1.375, "share_of_its_oxygens_on_Si": 0.24, "share_of_its_oxygens_on_Hf": 0.47}, "Ca": {"effective_coordination_number": 4.48, "oxygen_bond_angstrom": 2.327, "share_of_its_oxygens_on_Si": 0.42, "share_of_its_oxygens_on_Hf": 0.37}}, "Si_O_Si_bridges": 44, "oxygens_on_one_Si": 8, "O_O_bonds": 0}, "structure_from_the_learned_potentials": {"cell_angstrom": [10.5, 10.5, 30.0], "elements": "Si Si O O Si O O Si O Si Si Si O O O O Si Si O O O O Si O O O O O Si O Si O O O O O Si O Si O Si O O O O O O O O O Si O Si Si Si Si O Si O O O O O Si Si O O O O O O Si O Hf O Hf O O O O O O O O O Hf O Hf Hf O O O O O O Hf Hf O Hf Hf O O O O O O Hf Hf O Hf Hf Hf O O Hf O Hf O O Hf O Hf O O Hf Hf O Hf O O O O O O Hf O O O O Hf O Hf O O O Ca O O O B O O O O B Ca Ca O O Ca O Ca B B Ca O O O B B O", "tags": "011000010001101000101101010110100101011010111000000101110001111011010101222121111121211212211212111121122221112122212222222212112221112211221111111111111111111111111111111", "positions_angstrom": [[4.136, 7.156, 6.509], [7.83, 9.493, 15.109], [6.713, 4.355, 12.879], [8.192, 3.64, 8.827], [0.783, 10.255, 6.161], [3.46, 0.611, 9.193], [5.888, 6.121, 8.727], [3.824, 6.532, 11.71], [10.328, 5.417, 8.106], [1.398, 2.364, 6.654], [1.23, 7.497, 6.08], [6.936, 8.121, 12.856], [7.978, 9.207, 13.545], [1.045, 3.868, 6.23], [2.72, 2.822, 10.333], [9.166, 0.664, 9.026], [3.33, 0.616, 7.585], [4.938, 7.411, 9.124], [4.668, 5.956, 12.964], [4.761, 0.127, 7.046], [5.305, 3.42, 10.795], [7.016, 6.788, 13.882], [5.347, 4.935, 7.705], [3.277, 0.819, 11.944], [4.253, 4.158, 8.615], [5.481, 8.686, 12.786], [7.31, 9.97, 7.262], [1.161, 6.374, 10.164], [8.935, 6.847, 10.983], [4.71, 5.647, 6.39], [8.672, 3.678, 10.352], [0.608, 2.029, 8.035], [0.932, 1.259, 5.525], [1.094, 0.806, 10.373], [3.703, 7.352, 8.068], [3.395, 5.224, 10.877], [5.804, 9.42, 7.33], [7.734, 2.732, 11.289], [6.038, 5.516, 13.755], [8.168, 1.87, 6.88], [10.47, 1.56, 9.449], [9.794, 10.191, 6.757], [5.599, 1.907, 12.857], [3.877, 0.863, 14.583], [2.461, 7.248, 12.268], [0.265, 6.257, 5.637], [1.03, 7.616, 7.709], [5.348, 8.243, 6.262], [2.071, 10.156, 7.179], [5.714, 8.797, 8.834], [7.937, 3.423, 7.254], [10.095, 2.846, 10.418], [8.584, 0.428, 7.504], [2.692, 1.2, 10.481], [3.915, 3.901, 10.159], [1.073, 6.412, 11.826], [6.418, 3.913, 7.077], [10.377, 4.962, 6.543], [2.784, 7.264, 5.652], [4.554, 7.476, 10.661], [10.138, 7.174, 12.046], [8.793, 5.202, 10.883], [7.593, 4.191, 16.184], [0.256, 6.779, 8.874], [3.986, 1.708, 13.228], [7.59, 7.582, 11.452], [2.973, 2.084, 6.956], [9.397, 7.417, 9.513], [0.846, 8.879, 5.31], [1.134, 5.103, 12.727], [8.918, 4.305, 6.299], [6.313, 3.067, 11.998], [3.439, 0.325, 24.626], [10.059, 7.323, 23.163], [5.925, 2.074, 22.863], [8.355, 5.56, 20.557], [5.922, 5.572, 22.87], [4.536, 7.45, 20.91], [4.402, 2.067, 19.027], [7.241, 0.348, 20.788], [9.67, 5.605, 19.012], [10.322, 10.205, 17.228], [0.674, 9.071, 22.87], [9.652, 2.043, 18.907], [0.671, 5.574, 22.876], [0.454, 7.275, 19.336], [0.136, 2.816, 15.03], [2.146, 2.074, 24.255], [5.793, 0.398, 19.288], [8.687, 3.822, 24.631], [8.648, 2.078, 22.667], [5.452, 3.685, 17.162], [9.794, 0.51, 20.999], [3.401, 2.08, 22.671], [6.778, 9.067, 19.04], [10.058, 3.823, 23.16], [3.071, 2.065, 20.531], [10.432, 7.706, 17.34], [0.545, 3.828, 19.2], [8.378, 2.093, 20.536], [5.924, 9.072, 22.867], [1.672, 5.589, 19.01], [9.798, 3.801, 20.915], [3.399, 9.071, 22.674], [3.437, 3.823, 24.629], [8.645, 5.572, 22.674], [2.145, 5.572, 24.259], [3.085, 9.114, 20.659], [4.148, 9.364, 18.88], [8.232, 9.052, 20.61], [2.144, 9.072, 24.258], [0.388, 0.364, 19.219], [8.687, 0.326, 24.621], [8.686, 7.323, 24.633], [7.394, 9.071, 24.255], [9.791, 7.164, 21.054], [10.062, 0.323, 23.154], [6.246, 3.822, 24.68], [3.396, 5.572, 22.673], [7.396, 2.074, 24.251], [3.436, 7.322, 24.628], [4.812, 0.324, 23.156], [6.248, 0.325, 24.681], [0.996, 3.821, 24.687], [3.068, 5.558, 20.553], [7.394, 5.572, 24.258], [5.515, 4.842, 15.131], [5.749, 3.81, 19.273], [0.999, 0.324, 24.681], [0.996, 7.325, 24.69], [6.246, 7.324, 24.683], [9.816, 9.064, 19.442], [4.532, 0.298, 20.993], [1.937, 0.291, 20.686], [4.808, 3.823, 23.155], [8.648, 9.069, 22.672], [4.519, 3.735, 21.014], [1.986, 7.398, 20.747], [0.674, 2.075, 22.867], [4.808, 7.321, 23.157], [7.011, 5.59, 18.854], [5.761, 7.19, 19.209], [7.229, 3.845, 20.749], [1.988, 3.79, 20.723], [1.876, 9.07, 18.747], [8.895, 2.283, 16.652], [7.246, 7.27, 20.768], [0.042, 3.947, 17.108], [1.688, 2.051, 18.858], [0.829, 3.45, 16.03], [5.552, 0.565, 17.134], [8.952, 8.693, 15.914], [6.243, 9.277, 15.615], [3.748, 7.074, 15.288], [3.069, 9.094, 18.051], [8.975, 5.821, 16.898], [0.948, 2.971, 12.893], [2.179, 3.625, 16.055], [7.612, 0.535, 15.752], [3.019, 5.069, 14.554], [3.226, 8.772, 16.752], [3.774, 2.128, 16.722], [6.345, 0.029, 16.241], [6.242, 4.233, 16.202], [3.986, 9.126, 14.256], [3.193, 3.097, 13.287], [5.035, 7.278, 17.334], [6.982, 2.066, 18.971], [4.063, 7.599, 16.472], [9.977, 8.93, 16.887], [4.485, 5.484, 19.198]]}, "structure_after_r2SCAN": {"cell_angstrom": [10.5, 10.5, 30.0], "elements": "Si Si O O Si O O Si O Si Si Si O O O O Si Si O O O O Si O O O O O Si O Si O O O O O Si O Si O Si O O O O O O O O O Si O Si Si Si Si O Si O O O O O Si Si O O O O O O Si O Hf O Hf O O O O O O O O O Hf O Hf Hf O O O O O O Hf Hf O Hf Hf O O O O O O Hf Hf O Hf Hf Hf O O Hf O Hf O O Hf O Hf O O Hf Hf O Hf O O O O O O Hf O O O O Hf O Hf O O O Ca O O O B O O O O B Ca Ca O O Ca O Ca B B Ca O O O B B O", "tags": "011000010001101000101101010110100101011010111000000101110001111011010101222121111121211212211212111121122221112122212222222212112221112211221111111111111111111111111111111", "positions_angstrom": [[4.136, 7.156, 6.509], [7.405, 9.505, 15.117], [6.638, 4.332, 12.962], [8.192, 3.64, 8.827], [0.783, 10.255, 6.161], [3.46, 0.611, 9.193], [5.888, 6.121, 8.727], [3.749, 6.54, 11.675], [10.328, 5.417, 8.106], [1.398, 2.364, 6.654], [1.23, 7.497, 6.08], [6.804, 8.107, 12.826], [7.747, 9.242, 13.573], [1.045, 3.868, 6.23], [2.699, 2.82, 10.288], [9.166, 0.664, 9.026], [3.33, 0.616, 7.585], [4.938, 7.411, 9.124], [4.57, 5.934, 12.916], [4.761, 0.127, 7.046], [5.263, 3.474, 10.829], [6.889, 6.786, 13.872], [5.347, 4.935, 7.705], [3.247, 0.811, 11.916], [4.253, 4.158, 8.615], [5.336, 8.625, 12.709], [7.31, 9.97, 7.262], [1.122, 6.374, 10.174], [8.891, 6.864, 10.967], [4.71, 5.647, 6.39], [8.643, 3.685, 10.361], [0.608, 2.029, 8.035], [0.932, 1.259, 5.525], [1.077, 0.795, 10.351], [3.703, 7.352, 8.068], [3.315, 5.239, 10.834], [5.804, 9.42, 7.33], [7.685, 2.767, 11.301], [5.902, 5.516, 13.756], [8.168, 1.87, 6.88], [10.458, 1.571, 9.449], [9.794, 10.191, 6.757], [5.539, 1.894, 12.854], [3.713, 0.866, 14.531], [2.397, 7.284, 12.23], [0.265, 6.257, 5.637], [1.03, 7.616, 7.709], [5.348, 8.243, 6.262], [2.071, 10.156, 7.179], [5.714, 8.797, 8.834], [7.937, 3.423, 7.254], [10.066, 2.849, 10.418], [8.584, 0.428, 7.504], [2.665, 1.207, 10.461], [3.879, 3.916, 10.155], [1.015, 6.425, 11.83], [6.418, 3.913, 7.077], [10.377, 4.962, 6.543], [2.784, 7.264, 5.652], [4.5, 7.468, 10.633], [10.086, 7.194, 12.039], [8.749, 5.216, 10.877], [7.228, 4.141, 16.22], [0.256, 6.779, 8.874], [3.915, 1.724, 13.199], [7.54, 7.587, 11.452], [2.973, 2.084, 6.956], [9.381, 7.418, 9.499], [0.846, 8.879, 5.31], [1.077, 5.136, 12.757], [8.918, 4.305, 6.299], [6.261, 3.073, 12.024], [2.939, 0.326, 24.531], [9.559, 7.324, 23.068], [5.425, 2.075, 22.768], [7.885, 5.559, 20.459], [5.423, 5.574, 22.775], [4.051, 7.455, 20.81], [3.942, 2.074, 18.939], [6.76, 0.348, 20.708], [9.216, 5.603, 18.902], [9.913, 10.202, 17.119], [0.174, 9.073, 22.776], [9.2, 2.045, 18.82], [0.172, 5.575, 22.781], [0.001, 7.274, 19.253], [-0.327, 2.746, 14.957], [1.646, 2.075, 24.16], [5.328, 0.392, 19.213], [8.188, 3.823, 24.536], [8.148, 2.08, 22.572], [5.004, 3.676, 17.067], [9.302, 0.482, 20.894], [2.901, 2.082, 22.576], [6.315, 9.07, 18.956], [9.559, 3.824, 23.065], [2.597, 2.058, 20.436], [10.071, 7.696, 17.233], [0.086, 3.829, 19.113], [7.902, 2.092, 20.448], [5.424, 9.074, 22.772], [1.218, 5.588, 18.916], [9.314, 3.809, 20.818], [2.9, 9.072, 22.579], [2.937, 3.824, 24.534], [8.146, 5.573, 22.58], [1.645, 5.573, 24.164], [2.611, 9.109, 20.568], [3.676, 9.399, 18.787], [7.764, 9.052, 20.513], [1.645, 9.073, 24.163], [-0.077, 0.359, 19.133], [8.188, 0.327, 24.526], [8.186, 7.324, 24.538], [6.894, 9.073, 24.16], [9.301, 7.178, 20.947], [9.562, 0.325, 23.059], [5.746, 3.823, 24.586], [2.896, 5.573, 22.578], [6.896, 2.075, 24.156], [2.936, 7.323, 24.533], [4.312, 0.325, 23.062], [5.749, 0.326, 24.586], [0.496, 3.823, 24.592], [2.601, 5.558, 20.457], [6.894, 5.573, 24.163], [5.262, 4.918, 15.112], [5.286, 3.808, 19.197], [0.499, 0.325, 24.586], [0.496, 7.326, 24.596], [5.746, 7.325, 24.588], [9.326, 9.055, 19.303], [4.043, 0.304, 20.904], [1.451, 0.287, 20.586], [4.308, 3.824, 23.06], [8.148, 9.07, 22.578], [4.028, 3.742, 20.914], [1.504, 7.397, 20.667], [0.174, 2.076, 22.772], [4.309, 7.322, 23.062], [6.547, 5.584, 18.765], [5.301, 7.182, 19.13], [6.747, 3.848, 20.666], [1.506, 3.784, 20.621], [1.419, 9.047, 18.658], [8.515, 2.253, 16.585], [6.765, 7.266, 20.678], [-0.318, 3.946, 16.995], [1.241, 2.047, 18.738], [0.407, 3.428, 15.901], [5.086, 0.56, 17.063], [8.398, 8.654, 16.031], [5.789, 9.306, 15.499], [3.427, 7.173, 15.142], [2.611, 9.098, 17.959], [8.576, 5.856, 16.793], [0.85, 2.992, 13.05], [1.761, 3.589, 15.788], [7.168, 0.549, 15.721], [2.874, 5.097, 14.542], [2.768, 8.788, 16.654], [3.326, 2.1, 16.671], [5.871, 0.054, 16.152], [5.883, 4.219, 16.19], [3.725, 9.137, 14.053], [3.14, 3.119, 13.227], [4.599, 7.331, 17.248], [6.515, 2.064, 18.891], [3.662, 7.676, 16.36], [9.546, 8.914, 16.855], [4.019, 5.492, 19.098]]}, "run_times": ["melt and quench of 2 cells with the learned potential PET-MAD, 64 runs (171 atoms): 2,069 to 6,524 s each on 4 vCPUs (AMD EPYC, Intel Xeon).", "r²SCAN relaxation, 128 runs (171 atoms): 123 to 849 s each on 16 vCPUs (AMD EPYC, Intel Xeon).", "HSE06 single point, 4 runs (171 atoms): 473 to 707 s each on 16 vCPUs (AMD EPYC)."]}